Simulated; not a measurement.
{"material": "amorphous SiO₂/largely crystalline HfO₂ with an oxide layer of 75% Ti and 25% Tb", "family": "dipole layers between amorphous silica and largely crystalline hafnia", "design": {"dopant": "Tb", "codopant": "Ti", "share": 75}, "added_cations_1e14_per_cm2": {"Tb": 1.81, "Ti": 5.44}, "method": "Learned potentials made this structure. NEP89 quenched the two films, and PET-MAD relaxed them, and then, with every mass set to 25 u, melted the middle of the stack at 5000 K, held it at 3200 K for 4.5 ps, cooled it to 1400 K in 9 ps and then to 100 K, and relaxed it. r²SCAN in our DFT code at 500 eV (PAW, Γ point, dipole correction) then relaxed it for up to 12 steps, towards 0.12 eV/Å. Atoms tagged 0 stayed where the potentials put them, and those tagged 2 moved as one body. The undoped stacks' and crystalline oxides' values were calculated beforehand in our DFT code, with the same PAW files. A threshold shift is the vacuum step of a blank, which is the same stack with a layer of HfO₂, less this stack's. The learned potential is poor for open 4f shells, so it melted Y in place of Tb, and only the DFT relaxation tells the two apart. There Tb is trivalent, with its 4f electrons held in the core, so their levels are left out of the gap.", "check_against_measurements": "This method missed its check: for six elements, differences between mean shifts were 0.32 V off, where 0.25 was allowed and predicting no change gives 0.44. That supports a large change's direction, and not its size. The other quantities are unchecked. No measured shift was compared for Tb. Measured with Ti alone, in other stacks: about +0.25 V for 1 nm of its oxide (Maeng et al., Applied Physics Letters 96, 082905, 2010).", "limits": "There is no silicon channel, gate metal or fixed charge, and the layer was put at the interface by hand. The potentials have no explicit long-range electrostatics. PET-MAD's energies favour large dipoles more than r²SCAN's do, so it probably exaggerates differences between layers. The slab's free faces can set its gap. The melt's height is fixed by an assumed volume for each oxide, which the added thickness mostly repeats.", "note": "This is one small glass. Its step scatters from glass to glass by 0.6 to 1.2 V, depending on the layer, so only the mean of many is a prediction. A state's shares are as our DFT code divides it among the atoms, and another division would give other shares.", "caution": "Some of these results are doubtful; see the notes after them.", "zero_of_the_shifts": "The blank only adds HfO₂ to HfO₂, which should shift nothing, yet its vacuum step lies 0.26 ± 0.05 V from that of the stack with no layer, for an unknown cause. So the zero of these shifts is unsure by about that much, and those from the blank were mostly more negative than the measured ones. This layer's mean shift is negative from the blank and positive from the stack with no layer, so the calculation doesn't show which way it moves a threshold.", "threshold_shift_of_all_cells_V": {"mean": -0.127, "standard_error": 0.06, "cells": 128, "mean_from_the_stack_with_no_layer": 0.138}, "r2SCAN": {"vacuum_step_hafnia_less_silica_eV": -1.931, "slab_gap_eV": 3.243, "highest_filled_state_shares": {"Si": 0.02, "O": 0.95, "Hf": 0.0, "Ti": 0.02, "Tb": 0.01}, "lowest_empty_state_shares": {"Si": 0.0, "O": 0.18, "Hf": 0.03, "Ti": 0.79, "Tb": 0.0}, "threshold_shift_V": 0.69, "largest_force_left_eV_per_angstrom": 0.078, "dopants": {"Tb": {"effective_coordination_number": 5.41, "oxygen_bond_angstrom": 2.276, "share_of_its_oxygens_on_Si": 0.6, "share_of_its_oxygens_on_Hf": 0.7}, "Ti": {"effective_coordination_number": 4.19, "oxygen_bond_angstrom": 1.859, "share_of_its_oxygens_on_Si": 0.5, "share_of_its_oxygens_on_Hf": 0.45}}, "Si_O_Si_bridges": 39, "oxygens_on_one_Si": 19, "O_O_bonds": 0}, "structure_from_the_learned_potentials": {"cell_angstrom": [10.5, 10.5, 29.0], "elements": "Si Si O O O O Si Si O Si Si Si O O Si O O O O O Si Si Si O Si Si O O Si Si O Si O O O O O Si Si O O O O O O O O O O O Si O Si O O O Si O O O Si O O O O O O O O Si Si O O O O O Hf Hf Hf O O O Hf O O O O O Hf O Hf O Hf O O O O Hf O O Hf O Hf Hf Hf O O Hf Hf O Hf O O O O O Hf O O O O O Hf Hf Hf O Hf O Hf O O O O O O Hf O O O O O Hf O Hf Ti Ti O Ti O O O Ti O O O O O Ti Tb Ti O O O O Tb O O", "tags": "11101110100010000010101010011111000100001110011001001010010111100110010111211111121212222121212112221222111211222212111221212112221111222222112111111111111111111111111", "positions_angstrom": [[2.886, 9.029, 12.681], [8.075, 1.053, 9.188], [1.897, 5.739, 9.555], [2.651, 1.291, 7.206], [5.862, 8.316, 15.178], [1.6, 0.256, 10.194], [2.529, 6.29, 14.237], [8.625, 1.405, 6.096], [1.726, 10.149, 12.885], [2.862, 2.906, 7.136], [1.826, 6.92, 8.489], [10.411, 3.842, 6.046], [2.43, 7.641, 13.355], [6.499, 3.457, 7.37], [7.624, 4.631, 7.414], [4.256, 3.054, 6.215], [7.015, 5.874, 6.59], [8.949, 10.359, 5.674], [2.4, 5.104, 13.153], [7.37, 8.236, 5.548], [9.317, 3.006, 12.624], [3.783, 0.12, 7.243], [2.92, 4.538, 9.876], [3.461, 9.398, 6.212], [8.537, 9.4, 11.245], [7.291, 8.768, 8.754], [8.755, 1.414, 7.739], [0.6, 1.648, 15.706], [10.013, 0.589, 16.228], [7.745, 3.91, 10.262], [7.916, 2.444, 13.308], [2.811, 3.685, 12.519], [2.096, 7.242, 5.343], [6.136, 8.044, 7.864], [7.091, 1.838, 5.61], [2.21, 2.488, 13.37], [9.135, 4.276, 6.959], [0.604, 6.722, 5.83], [6.324, 7.329, 6.4], [3.176, 3.6, 8.595], [4.435, 3.592, 12.463], [10.267, 1.708, 12.345], [7.391, 2.397, 9.749], [7.843, 4.937, 8.977], [9.776, 2.42, 5.464], [7.766, 8.325, 10.254], [1.595, 8.378, 9.143], [1.421, 3.504, 6.629], [3.222, 7.095, 7.666], [6.638, 4.482, 11.266], [3.409, 7.758, 6.188], [8.639, 8.682, 7.795], [5.184, 4.881, 11.787], [4.869, 7.239, 5.679], [3.257, 8.905, 11.102], [10.0, 7.893, 5.565], [8.78, 8.806, 6.146], [6.334, 0.206, 15.053], [7.026, 10.352, 9.002], [4.277, 5.218, 10.458], [9.869, 8.145, 16.468], [9.459, 1.061, 17.719], [2.235, 3.61, 11.009], [5.224, 0.85, 7.019], [3.758, 9.966, 8.704], [9.912, 4.11, 13.604], [9.128, 6.487, 16.562], [0.204, 5.249, 5.21], [0.657, 6.54, 7.448], [2.577, 9.529, 9.762], [5.748, 2.313, 6.498], [8.959, 0.324, 10.387], [1.048, 4.114, 18.105], [6.745, 0.625, 18.321], [7.896, 2.469, 23.785], [8.842, 0.399, 15.117], [7.493, 5.968, 17.688], [5.083, 4.09, 19.692], [4.8, 7.81, 19.571], [3.712, 4.527, 18.318], [6.135, 7.696, 18.098], [2.646, 5.973, 23.779], [10.248, 7.776, 19.689], [10.337, 2.472, 23.728], [2.891, 3.397, 16.258], [7.898, 5.967, 23.78], [2.639, 9.472, 23.782], [10.291, 7.724, 21.771], [9.042, 7.72, 23.358], [8.445, 7.268, 19.073], [6.455, 9.468, 22.258], [9.136, 2.33, 19.816], [9.043, 0.718, 23.36], [1.221, 6.182, 15.224], [7.568, 4.215, 21.968], [5.801, 5.964, 20.059], [9.113, 9.65, 19.67], [3.789, 0.72, 23.358], [5.041, 0.719, 21.773], [7.571, 0.716, 21.972], [2.49, 2.666, 18.446], [5.042, 7.718, 21.771], [3.789, 7.721, 23.355], [3.792, 4.221, 23.359], [10.461, 0.734, 19.552], [3.856, 9.758, 19.152], [0.547, 7.666, 17.709], [1.206, 5.973, 22.252], [7.509, 9.223, 18.57], [6.367, 2.499, 20.092], [6.456, 5.967, 22.257], [7.57, 7.72, 21.97], [5.041, 4.219, 21.775], [10.293, 0.72, 21.772], [1.076, 9.386, 20.004], [10.338, 5.972, 23.725], [7.749, 9.068, 14.526], [6.143, 9.419, 20.161], [1.095, 2.504, 20.111], [2.319, 7.724, 21.964], [2.321, 0.723, 21.966], [3.749, 2.45, 20.038], [6.455, 2.466, 22.258], [7.792, 2.454, 18.307], [1.203, 9.473, 22.252], [8.606, 4.495, 18.595], [5.053, 0.831, 19.56], [10.334, 9.473, 23.727], [1.206, 2.472, 22.254], [2.644, 2.472, 23.784], [0.615, 5.979, 20.117], [3.402, 9.076, 16.396], [6.424, 5.578, 16.0], [3.506, 0.88, 15.315], [5.08, 9.468, 23.725], [9.043, 4.217, 23.355], [5.086, 2.468, 23.732], [5.088, 5.972, 23.731], [7.891, 9.469, 23.79], [2.32, 4.222, 21.968], [3.072, 7.384, 18.637], [10.274, 4.128, 19.644], [10.292, 4.218, 21.769], [2.24, 9.259, 17.926], [5.856, 6.571, 14.589], [4.838, 3.416, 16.645], [5.634, 2.828, 15.239], [7.307, 1.852, 14.904], [4.213, 9.516, 13.454], [8.382, 8.879, 16.799], [5.257, 6.045, 12.895], [0.495, 0.201, 11.668], [9.746, 8.229, 14.822], [6.248, 3.987, 17.968], [8.013, 2.672, 16.324], [7.707, 9.6, 12.611], [7.597, 7.0, 13.986], [2.25, 2.057, 15.093], [9.559, 6.013, 14.406], [4.59, 9.866, 15.157], [10.064, 9.077, 11.678], [3.781, 6.163, 15.283], [9.073, 3.74, 11.16], [1.692, 0.79, 18.27], [2.237, 5.83, 17.192], [4.479, 1.952, 17.754], [0.307, 9.674, 16.599]]}, "structure_after_r2SCAN": {"cell_angstrom": [10.5, 10.5, 29.0], "elements": "Si Si O O O O Si Si O Si Si Si O O Si O O O O O Si Si Si O Si Si O O Si Si O Si O O O O O Si Si O O O O O O O O O O O Si O Si O O O Si O O O Si O O O O O O O O Si Si O O O O O Hf Hf Hf O O O Hf O O O O O Hf O Hf O Hf O O O O Hf O O Hf O Hf Hf Hf O O Hf Hf O Hf O O O O O Hf O O O O O Hf Hf Hf O Hf O Hf O O O O O O Hf O O O O O Hf O Hf Ti Ti O Ti O O O Ti O O O O O Ti Tb Ti O O O O Tb O O", "tags": "11101110100010000010101010011111000100001110011001001010010111100110010111211111121212222121212112221222111211222212111221212112221111222222112111111111111111111111111", "positions_angstrom": [[3.024, 8.982, 12.649], [8.079, 1.05, 9.187], [1.956, 5.751, 9.572], [2.651, 1.291, 7.206], [6.036, 8.322, 15.094], [1.666, 0.237, 10.224], [2.74, 6.232, 14.218], [8.625, 1.405, 6.096], [1.788, 9.999, 12.899], [2.862, 2.906, 7.136], [1.826, 6.92, 8.489], [10.411, 3.842, 6.046], [2.714, 7.528, 13.265], [6.499, 3.457, 7.37], [7.624, 4.631, 7.414], [4.256, 3.054, 6.215], [7.015, 5.874, 6.59], [8.949, 10.359, 5.674], [2.558, 4.946, 13.271], [7.37, 8.236, 5.548], [9.491, 3.0, 12.529], [3.783, 0.12, 7.243], [2.992, 4.554, 9.875], [3.461, 9.398, 6.212], [8.605, 9.388, 11.198], [7.291, 8.768, 8.754], [8.755, 1.414, 7.739], [0.884, 1.737, 15.594], [10.295, 0.67, 16.109], [7.825, 3.896, 10.241], [8.092, 2.444, 13.23], [3.017, 3.602, 12.512], [2.096, 7.242, 5.343], [6.136, 8.044, 7.864], [7.091, 1.838, 5.61], [2.596, 2.294, 13.319], [9.135, 4.276, 6.959], [0.604, 6.722, 5.83], [6.324, 7.329, 6.4], [3.176, 3.6, 8.595], [4.635, 3.615, 12.412], [10.443, 1.704, 12.312], [7.396, 2.395, 9.754], [7.843, 4.937, 8.977], [9.776, 2.42, 5.464], [7.787, 8.32, 10.243], [1.599, 8.375, 9.152], [1.421, 3.504, 6.629], [3.222, 7.095, 7.666], [6.8, 4.539, 11.289], [3.409, 7.758, 6.188], [8.639, 8.682, 7.795], [5.319, 4.924, 11.73], [4.869, 7.239, 5.679], [3.347, 8.873, 11.064], [10.0, 7.893, 5.565], [8.78, 8.806, 6.146], [6.553, 0.208, 15.013], [7.026, 10.352, 9.002], [4.384, 5.224, 10.414], [10.133, 8.227, 16.366], [9.772, 1.156, 17.606], [2.368, 3.619, 11.038], [5.224, 0.85, 7.019], [3.758, 9.966, 8.704], [10.101, 4.12, 13.476], [9.309, 6.557, 16.497], [0.204, 5.249, 5.21], [0.657, 6.54, 7.448], [2.611, 9.501, 9.759], [5.748, 2.313, 6.498], [8.983, 0.324, 10.371], [1.368, 4.189, 17.986], [7.081, 0.726, 18.213], [8.232, 2.566, 23.672], [9.087, 0.458, 15.036], [7.737, 6.046, 17.686], [5.397, 4.159, 19.577], [5.125, 7.92, 19.47], [3.988, 4.72, 18.313], [6.434, 7.811, 17.987], [2.982, 6.071, 23.666], [10.562, 7.873, 19.582], [10.674, 2.569, 23.615], [3.253, 3.473, 16.201], [8.234, 6.065, 23.667], [2.975, 9.57, 23.67], [10.628, 7.822, 21.658], [9.378, 7.818, 23.245], [8.741, 7.367, 19.017], [6.792, 9.566, 22.145], [9.485, 2.422, 19.703], [9.379, 0.815, 23.247], [1.431, 6.242, 15.201], [7.905, 4.312, 21.856], [6.166, 6.058, 19.926], [9.462, 9.748, 19.556], [4.126, 0.817, 23.245], [5.378, 0.816, 21.66], [7.907, 0.814, 21.859], [2.869, 2.792, 18.344], [5.378, 7.815, 21.658], [4.126, 7.819, 23.242], [4.128, 4.318, 23.247], [10.809, 0.848, 19.422], [4.24, 9.892, 18.919], [0.793, 7.74, 17.6], [1.542, 6.071, 22.139], [7.834, 9.332, 18.498], [6.727, 2.588, 20.0], [6.792, 6.065, 22.144], [7.906, 7.817, 21.857], [5.378, 4.316, 21.662], [10.629, 0.817, 21.659], [1.417, 9.484, 19.879], [10.675, 6.07, 23.612], [7.948, 9.086, 14.503], [6.459, 9.514, 20.058], [1.438, 2.608, 20.006], [2.656, 7.821, 21.851], [2.657, 0.82, 21.854], [4.062, 2.54, 20.001], [6.791, 2.563, 22.145], [8.122, 2.556, 18.216], [1.539, 9.57, 22.14], [8.952, 4.602, 18.519], [5.388, 0.974, 19.429], [10.67, 9.57, 23.614], [1.543, 2.569, 22.142], [2.981, 2.57, 23.671], [0.964, 6.079, 19.998], [3.6, 8.949, 16.248], [6.476, 5.537, 16.004], [3.756, 0.869, 15.51], [5.417, 9.566, 23.613], [9.379, 4.314, 23.242], [5.423, 2.566, 23.619], [5.424, 6.07, 23.618], [8.227, 9.566, 23.678], [2.657, 4.319, 21.856], [3.343, 7.541, 18.63], [10.62, 4.223, 19.533], [10.629, 4.315, 21.657], [2.563, 9.378, 17.827], [6.035, 6.578, 14.525], [5.237, 3.768, 16.46], [5.871, 2.898, 15.142], [7.54, 1.859, 14.844], [4.325, 9.591, 13.402], [8.652, 8.963, 16.712], [5.39, 6.101, 12.838], [0.591, 0.135, 11.69], [9.965, 8.267, 14.727], [6.627, 4.131, 17.917], [8.267, 2.753, 16.21], [7.827, 9.584, 12.6], [7.783, 6.972, 14.016], [2.588, 2.1, 15.098], [9.798, 6.009, 14.37], [4.78, 9.858, 15.098], [10.134, 9.028, 11.583], [4.0, 6.118, 15.257], [9.203, 3.681, 11.053], [2.033, 0.913, 18.15], [2.499, 5.98, 17.188], [4.906, 2.27, 17.77], [0.578, 9.749, 16.474]]}, "notes_on_the_results": {"known_limit": "Where our DFT code holds a lanthanide's 4f shell in the core, it uses pslibrary's PAW files with an added f projector. That projector was set by agreement with VASP, so a repeat in VASP isn't wholly independent. "}, "run_times": ["melt and quench of 2 cells with the learned potential PET-MAD, 64 runs (167 atoms): 2,082 to 5,155 s each on 4 vCPUs (AMD EPYC, Intel Xeon).", "r²SCAN relaxation in our DFT code, 128 runs (167 atoms): 120 to 1,335 s each on 16 vCPUs (AMD EPYC, Intel Xeon).", "HSE06 single point in our DFT code, 4 runs (167 atoms): 457 to 1,070 s each on 16 vCPUs (AMD EPYC, Intel Xeon)."]}